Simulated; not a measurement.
{"formula": "AcAuSbH", "space_group": "P3m1", "property": "electric field gradients and quadrupole couplings", "method": {"name": "r²SCAN", "program": "dft", "known_error": "These runs use's own PAW data, which differ from the ground state's."}, "notes": ["The gradients are for atoms at rest. Vzz is the tensor's principal value of largest size. A coupling is the size of eQVzz/h, for the isotope's tabulated quadrupole moment Q (Stone, IAEA, INDC(NDS)-0833, 2021).", "Spin–orbit coupling is left out, which can move the gradients at and beside Au and Sb. In our tests it moved some heavy elements' by next to nothing, and Bi's in Bi₂Se₃ by over half.", "We haven't compared a gradient at Ac with measurement, so the known error doesn't cover it.", "Our tests had no ²H.", "The remaining notes are on the crystal's structure and ground state.", "With spin–orbit coupling a gap in r²SCAN is usually too narrow, so it needn't be nearer the real one than the gap without."], "caution": "The crystal's structure or ground state is in some doubt; see the notes after the results.", "structure": {"cell": {"a": 4.639, "c": 4.831}, "sites": [["Ac", "1a", 0, 0, 0], ["Au", "1b", "1/3", "2/3", 0.4103], ["Sb", "1c", "2/3", "1/3", 0.5557], ["H", "1b", "1/3", "2/3", 0.0407]], "relaxed_in": "r²SCAN", "starting_structure": "a calculated one from the Alexandria database"}, "values": {"sites": {"Ac": {"Vzz_1e21_V_per_m2": 9.73, "asymmetry": 0.0}, "Au": {"Vzz_1e21_V_per_m2": -11.4, "asymmetry": 0.0, "Vzz_axis": "along c (towards a neighbouring H)", "isotope": "197Au", "quadrupole_coupling_size_MHz": 151, "highest_NQR_line_MHz": 75.5}, "Sb": {"Vzz_1e21_V_per_m2": -14.7, "asymmetry": 0.0, "isotope": "121Sb", "quadrupole_coupling_size_MHz": 193, "highest_NQR_line_MHz": 57.8}, "H": {"Vzz_1e21_V_per_m2": 0.36, "asymmetry": 0.0, "isotope": "2H", "quadrupole_coupling_size_MHz": 0.025, "highest_NQR_line_MHz": 0.018}}}, "ground_state": {"method": "r²SCAN", "program": "dft", "energy_above_hull_meV_per_atom": 0, "magnetic_order": "none"}, "notes_on_the_results": {"notes": ["By Löwdin's projections in the DFT code, Au's d orbitals hold 9.61 electrons, and dxy + dx²−y² − (dxz + dyz)/2 − dz² is 0.00, with z along the axis of Vzz. These counts move charge from anions to cations, so they compare only between sites with like neighbours, and to about 0.03 electron. A positive imbalance makes Vzz more positive, but uneven p orbitals, which aren't counted, often outweigh it.", "The gradient at Au is less sure than the known error says. Those of linear gold(I) were 11 to 38% too small, and those of square-planar gold(III) up to 1.9 mm/s off, most of all where the measured one is near zero.", "The remaining notes are on the crystal's structure and ground state.", "Without spin–orbit coupling, a narrow gap in r²SCAN of a compound of Sb, Te, Hg or Tl can be too wide as well as too narrow."]}, "run_times": {"this_property": ["r²SCAN single point with electric field gradients (4 atoms, 486 k-points): 19 s on 4 vCPUs (Intel Xeon).", "r²SCAN single point (4 atoms, 486 k-points): 17 s on 4 vCPUs (Intel Xeon).", "Together these used 2.4 vCPU-minutes."]}}